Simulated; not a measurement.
{"title": "On bare amorphous HfO₂, SOCl₂ hands one Cl to one Hf atom, while the rest of it bonds to an O atom", "sort": "barrier of a ligand's transfer to an oxide", "process": "A model of a step in thermal atomic layer etching. Materials and reagents are varied systematically, so this pair needn't be a known or workable etch.", "equation": "O* + SOCl₂ → O–SOCl* + Cl*", "notation": "A star marks what is bound to the surface. Each gas is the one written molecule, though some would condense or form dimers, as those of Al and Ga do strongly.", "surface": "bare amorphous HfO₂. The reacting atom is one of the top Hf atoms, chosen for its low coordination. It starts with 5 O as neighbours. Only paths that hand the ligand to that atom were searched.", "series": [{"series": "On oxides, SOCl₂ hands one Cl to a metal atom, while the rest of it bonds to an O atom", "what_changes": "the surface", "here": "bare amorphous HfO₂"}, {"series": "On bare amorphous HfO₂, a reagent hands one Cl to one Hf atom, while the rest of it bonds to an O atom", "what_changes": "the reagent", "here": "SOCl₂"}], "method": {"slab": "The slab was cut from a glass that the learned potential PET-MAD-S 1.6 quenched from the melt, and that r²SCAN+rVV10 relaxed to zero stress. Its lower part is held, and carries three split water molecules. That potential placed the water, and annealed the slab, and r²SCAN+rVV10 then chose among several forms. For this record DFT relaxed all but the 49 held atoms of the slab's 93 (Hf₂₈H₆O₅₉), in a periodic cell of 11.05 by 10.82 Å at 92° (1.19 nm²) that is 27.5 Å high.", "dft": "Plane-wave PAW DFT, with a cutoff of 540 eV (around which the plane waves fade out), the Γ point alone, Gaussian smearing of 0.02 eV and a dipole correction. Each gas is one molecule in a box, at the same cutoff. Structures were converged on r²SCAN+rVV10's own forces, to 0.03 eV/Å unless a doubt says otherwise, by our optimiser, in which a learned potential only chooses the next point. Each energy is then a single point with a search for lower electronic states, magnetic ones included. The values in HSE06-D3(BJ), rev-vdW-DF2, RPBE and ωB97M-V are such single points on r²SCAN+rVV10's structures, and not those methods' own minima or saddles. RPBE has no dispersion term, so can put a state that dispersion binds, as it does a large adsorbed molecule, far too high.", "search": "Paths were searched with the potential PET-MAD (PET-MAD-S 1.6, learned from r²SCAN without spin), with D3(BJ) added. From 16 choices of reacting atoms it relaxed 268 poses with the bonds half made, tried to climb from 38 of them to saddles, and drove the bonds from 20 other starts, and found 30 paths, repeats included. The choices were of these sorts: S goes to a bridging O of the same Hf atom; S goes to a bridging O that isn't bonded to that Hf atom. One of the lowest paths was then tried in DFT. A lower path, or another reaction altogether, may exist. Any barrier between the gas and the path's start wasn't searched for in DFT. DFT relaxed the adsorbed complex from a given start, which came from a separate calculation of how this gas splits on this face.", "zero_point_terms": "They are harmonic, from the vibrations of 13 atoms at and around the reacting bonds, with all the others held."}, "known_errors": ["This sort of step hasn't been checked against measurements on surfaces.", "A search with twice the effort and another seed led DFT to a highest saddle or a product over 0.1 eV lower in 8 of 28 repeated cases (by up to 1.19 eV), and to another sort of outcome in 3. On bare oxides alone, it found a lower one in 4 of 7. A finer k-mesh changed 14 cases' energies by 0.003 eV on average (0.4% of their mean size), and by at most 0.01.", "Molecules and crystals passed our check of the changes between like cases, against measured or tabulated enthalpies, which include the vibrations that these energies lack. r²SCAN+rVV10's mean errors, with their shares of the enthalpies' mean size, were 0.17 eV (5%) for 19 sublimations of halides, 0.10 eV (9%) for 13 gaseous dimers and adducts, 0.31 eV (33%) for 9 gas reactions that each exchange two to four F for Cl (half of it from InF₃ alone) and 0.33 eV (35%) for 4 reactions that form gaseous acetylacetonates. In the first two groups its values mostly lie above the enthalpies. On r²SCAN+rVV10's structures the four shares were 4, 8, 50 and 52% in HSE06-D3(BJ); 11, 10, 39 and 46% in rev-vdW-DF2; 43, 42, 41 and 53% in RPBE; 4, 5, 35 and 24% in ωB97M-V.", "Energies are electronic ones, extrapolated to no smearing, with no zero-point, thermal or entropy terms and no spin–orbit coupling. They hold for this slab and coverage, and the slab's size wasn't varied for this case.", "Products in which the halogen has also taken the site of one of the surface's O weren't sought, so the series leave out the few that turned up. "], "doubts": ["This is one patch of 1.2 nm² of one glass, whose sites differ from each other and from other patches'.", "Some of these results are doubtful; see the notes after them."], "reacting_bonds": {"site_and_mechanism": "S goes to a bridging O that isn't bonded to that Hf atom", "bonds_to_form": ["Cl96–Hf84", "S94–O82"], "bonds_to_break": ["S94–Cl96"]}, "outcome": "No barrier was found along this path. DFT followed it downhill to the reacted state. It starts 0.31 eV below the reactants apart, with the gas's nearest atom 3.4 Å from one of the surface's. The gas can also stay whole, as the adsorbed complex, from which a separate calculation found a barrier of 0.32 eV in r²SCAN+rVV10, with the Cl going to a neighbouring Hf. The barrier from there to the reacting Hf is unknown.", "values": [{"quantity": "barrier from the path's start to its end", "definition": "No saddle was found, in r²SCAN+rVV10. The other methods didn't test that.", "eV": {"r²SCAN+rVV10": 0.0}}, {"quantity": "adsorption energy", "definition": "The energy of the adsorbed complex less that of the reactants apart. It's negative where the gas binds, before it reacts. Only places near the reacting sites were searched.", "eV": {"r²SCAN+rVV10": -1.41, "HSE06-D3(BJ)": -1.46, "rev-vdW-DF2": -1.23, "RPBE": -0.36, "ωB97M-V": -1.44}, "agreement": "The slab's 4 methods with dispersion agree on the sign, and span 0.23 eV, or 16% of r²SCAN+rVV10's value. RPBE, without dispersion, has the same sign as r²SCAN+rVV10.", "zero_point_term_to_add_eV": {"r²SCAN+rVV10": 0.02}}, {"quantity": "reaction energy, with much of a further step", "definition": "The energy of the path's end less that of the reactants apart. It's negative where the step releases energy. The product is the minimum in which this path ends, and may not be the lowest.", "eV": {"r²SCAN+rVV10": -3.68, "HSE06-D3(BJ)": -3.81, "rev-vdW-DF2": -3.18, "RPBE": -2.02, "ωB97M-V": -3.86}, "agreement": "The slab's 4 methods with dispersion agree on the sign, and span 0.68 eV, or 18% of r²SCAN+rVV10's value. RPBE, without dispersion, has the same sign as r²SCAN+rVV10.", "zero_point_term_to_add_eV": {"r²SCAN+rVV10": 0.04}}], "states": {"about": "All of these are r²SCAN+rVV10's, unless a key names another method. An atom's number is its place in the cell, and a bonded neighbour is any atom within about 1.3 times the sum of the covalent radii, which at a saddle can be a mere contact. Energies count from the surface before the step, with any arriving gas far away. A slab's gap and edges are those of the whole thin slab at its k-points, surface states and underside included, so they aren't the material's own. Where a molecule has no bound empty level, its LUMO is a state of its box. The dipole is the whole cell's, and is positive where its positive end is on top. A bond is called parted once it's over a fifth longer than at first, so its atoms can still be bonded neighbours.", "in_order": [{"state": "the surface before the step", "is": "a minimum", "bonded_neighbours_Å": {"O82": "Hf64 1.97, Hf74 2.01", "Hf84": "O68 2.01, O83 2.01, O54 2.02, O81 2.06, O78 2.22"}, "bader_charges_e": {"O82": -1.26, "Hf84": 2.67}, "gap_eV": {"r²SCAN+rVV10": 4.29, "HSE06-D3(BJ)": 5.35}, "band_edges_from_the_vacuum_eV": {"r²SCAN+rVV10": {"highest_filled": -7.09, "lowest_empty": -2.8}, "HSE06-D3(BJ)": {"highest_filled": -7.79, "lowest_empty": -2.43}}, "dipole_e_Å": -0.37}, {"state": "the arriving gas", "is": "a molecule of SOCl₂", "lengths_Å": {"S94–Cl96": 2.09}, "bonded_neighbours_Å": {"S94": "O95 1.44, Cl96 2.09, Cl97 2.09", "Cl96": "S94 2.09"}, "bader_charges_e": {"S94": 1.76, "Cl96": -0.27}, "homo_lumo_gap_eV": {"r²SCAN+rVV10": 4.44, "HSE06-D3(BJ)": 5.38}}, {"state": "the adsorbed complex", "is": "a minimum off the path, the lowest that was found with the gas whole, which may lie at another site", "energy_eV": -1.41, "lengths_Å": {"S94–Cl96": 2.06, "O95–Hf84": 2.19, "S94–Hf84": 3.23}, "bonded_neighbours_Å": {"Hf84": "O68 2.01, O81 2.05, O83 2.12, O54 2.13, O95 2.19, O78 2.21", "S94": "O95 1.50, Cl96 2.06, Cl97 2.13", "O95": "S94 1.50, Hf84 2.19", "Cl96": "S94 2.06"}, "bader_charges_e": {"Hf84": 2.72, "S94": 1.75, "O95": -1.32, "Cl96": -0.23, "sum over the atoms from the gas": -0.1}, "gap_eV": {"r²SCAN+rVV10": 3.49, "HSE06-D3(BJ)": 4.52}, "dipole_e_Å": -0.3, "other_bonds_since_the_reactants": "Hf84–O95 formed"}, {"state": "the path's start", "is": "no minimum, but the point from which DFT's free relaxation began, as the potential's search placed it", "energy_eV": -0.31, "lengths_Å": {"Cl96–Hf84": 4.11, "S94–O82": 3.36, "S94–Cl96": 2.13}}, {"state": "the path's end", "is": "a minimum", "energy_eV": -3.68, "lengths_Å": {"Cl96–Hf84": 2.38, "S94–O82": 1.53, "S94–Cl96": 4.02}, "bonded_neighbours_Å": {"O82": "S94 1.53, Hf74 2.34, Hf64 2.45", "Hf84": "O81 2.03, O68 2.05, O78 2.14, O83 2.20, O54 2.25, Cl96 2.38", "S94": "O95 1.43, O82 1.53, Cl97 2.51", "Cl96": "Hf84 2.38"}, "bader_charges_e": {"O82": -1.37, "Hf84": 2.67, "S94": 2.37, "Cl96": -0.67, "sum over the atoms from the gas": -0.04}, "gap_eV": {"r²SCAN+rVV10": 2.76, "HSE06-D3(BJ)": 3.84}, "dipole_e_Å": -0.72, "other_bonds_since_the_reactants": "Hf79–Cl97 formed, and Hf64–O82 parted"}]}, "structures": {"about": "Positions in Å of the reacting groups and the atoms that hold them, with the vacuum along +z. The minima and saddles are r²SCAN+rVV10's. The slab is periodic in its plane, so two bonded atoms may be printed a cell apart.", "the path's start": "O54 0.20 17.63 13.91; Hf64 2.32 10.18 14.93; O68 2.75 18.96 14.27; Hf74 4.62 11.89 16.33; O78 0.56 15.78 15.83; Hf79 1.59 14.13 15.05; O81 3.06 16.14 15.56; O82 3.10 10.62 16.69; O83 0.69 19.29 15.93; Hf84 1.67 17.63 15.31; S94 2.51 9.84 19.91; O95 2.89 9.84 21.29; Cl96 2.22 18.63 19.26; Cl97 0.44 10.15 19.83", "the path's end": "O54 0.19 17.68 13.94; Hf64 2.26 10.08 14.68; O68 2.77 18.95 14.23; Hf74 4.81 12.19 16.16; O78 0.71 15.82 15.78; Hf79 1.61 14.02 15.12; O81 3.20 16.15 15.15; O82 2.98 10.92 16.87; O83 0.76 19.51 15.79; Hf84 1.83 17.61 15.47; S94 2.03 11.09 18.06; O95 2.77 11.30 19.27; Cl96 2.70 18.02 17.65; Cl97 1.26 13.44 17.61"}, "notes_on_the_results": {"doubts": ["At the path's end S94–Cl97 is 2.51 Å long, against 2.09 in the gas. So a second ligand has largely left, and that state's energy includes much of a further step."]}, "run_times": ["search for a molecule's low forms with the learned potential OrbMol-v2 (4 atoms): 10 s on 8 vCPUs (AMD EPYC).", "search for the step's paths with the learned potential PET-MAD and D3(BJ) (97 atoms): 3,997 s on 16 vCPUs (AMD EPYC).", "r²SCAN+rVV10 relaxation, with the learned potential PET-MAD choosing the steps, 9 runs (93 to 97 atoms): 53 to 205 s each on 16 vCPUs (AMD EPYC, AMD EPYC 9755, Intel Xeon).", "r²SCAN+rVV10 single point, with a search for lower electronic states, 11 runs (93 to 97 atoms): 100 to 379 s each on 16 vCPUs (AMD EPYC, AMD EPYC 9755, Intel Xeon).", "r²SCAN+rVV10 relaxation of a molecule in the DFT code, with the learned potential PET-MAD choosing the steps (4 atoms): 15 s on 8 vCPUs (AMD EPYC).", "r²SCAN+rVV10 single point of a molecule in the DFT code, with a search for lower electronic states (4 atoms): 20 s on 8 vCPUs (AMD EPYC).", "r²SCAN+rVV10 search for saddles and their ends in the DFT code, with the learned potential PET-MAD choosing the steps (97 atoms): 389 s on 16 vCPUs (Intel Xeon).", "search for the lowest product with the learned potential PET-MAD and D3(BJ) (97 atoms): 459 s on 16 vCPUs (AMD EPYC).", "rev-vdW-DF2 single point of a molecule in the DFT code, with a search for lower electronic states (4 atoms): 13 s on 8 vCPUs (AMD EPYC).", "RPBE single point of a molecule in the DFT code, with a search for lower electronic states (4 atoms): 8 s on 8 vCPUs (AMD EPYC).", "HSE06-D3(BJ) single point of a molecule in the DFT code, with a search for lower electronic states (4 atoms): 15 s on 8 vCPUs (AMD EPYC).", "ωB97M-V single point of a molecule in the DFT code, with a search for lower electronic states (4 atoms): 36 s on 8 vCPUs (AMD EPYC).", "rev-vdW-DF2 single point, with a search for lower electronic states, 2 runs (93 to 97 atoms): 57 to 91 s each on 16 vCPUs (AMD EPYC, AMD EPYC 9755).", "RPBE single point, with a search for lower electronic states, 2 runs (93 to 97 atoms): 36 to 72 s each on 16 vCPUs (AMD EPYC, AMD EPYC 9755).", "HSE06-D3(BJ) single point, with a search for lower electronic states (93 atoms): 19 s on one H200.", "ωB97M-V single point, with a search for lower electronic states (93 atoms): 41 s on one H200.", "rev-vdW-DF2 single points on 2 structures in the DFT code, with a search for lower electronic states (97 atoms): 177 s on 16 vCPUs (AMD EPYC).", "RPBE single points on 2 structures in the DFT code, with a search for lower electronic states (97 atoms): 101 s on 16 vCPUs (AMD EPYC).", "HSE06-D3(BJ) single points on 2 structures in the DFT code, with a search for lower electronic states (97 atoms): 45 s on one H100.", "ωB97M-V single points on 2 structures in the DFT code, with a search for lower electronic states (97 atoms): 85 s on one H200.", "r²SCAN+rVV10 force constants by finite differences in the DFT code, 4 runs (93 to 97 atoms): 654 to 1,457 s each on 16 vCPUs (AMD EPYC, AMD EPYC 9755).", "r²SCAN+rVV10 force constants by finite differences in the DFT code (4 atoms): 59 s on 8 vCPUs (AMD EPYC).", "HSE06-D3(BJ) single point, with a search for lower electronic states (97 atoms): 19 s on one H100.", "ωB97M-V single point, with a search for lower electronic states (97 atoms): 61 s on one H100."]}